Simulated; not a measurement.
{"formula": "Ba4InI2Br", "space_group": "P2/m", "property": "orbital make-up of the electronic states", "method": {"name": "r²SCAN+rVV10, with Löwdin's projections of the states", "program": "our DFT code", "known_error": "In our tests on 61 crystals, our DFT code and VASP agreed within 0.05 eV on a centre and 1 point on a share nine times in ten, but another choice of orbitals often changes a share by 10 to 60% of itself, and typically moves a centre by 0.1 eV, or by 0.3 for an early metal's d and 0.7 for a metal's p."}, "notes": ["Our DFT code projects the states on free atoms' orbitals, made orthogonal by Löwdin's method, and our own script averages over energy, so counts and shares are approximate.", "A shell's centre is the mean energy of the middle 80% of its filled states, over all its element's atoms, and its marks are the means around their 10% and 90% points. Its count includes its share of the bonds, so a formally empty shell has one too.", "Energies are from the Fermi level, and states are counted down to −17 eV. A shell may have gaps between its marks, so its centre is a mean and needn't be a level. Weight in a distant band can pull a mark far out, and the centre too.", "Densities of states are of both spins, and are converged to about 5%, except beside narrow peaks and in dips. Those at the Fermi level are averaged over about 0.1 eV, so beside a steep edge they take in its tail.", "The rest of the states lies in shells that aren't named, such as most elements' outer s, or in no orbital, as between the atoms. Most metals' empty p shells aren't projected on, so their neighbours' counts and shares take in part of that weight.", "The empty d shell of Ba is projected on for the shares, and not for the counts.", "The d shell of Ba is wide enough to take in part of the neighbours' states, so its weight at the Fermi level can be too high.", "These states are calculated without spin–orbit coupling, which would split Ba 5p, Br 4p, I 5p and In 5p."], "values": {"filled_shells": {"Ba 5p": {"electrons_per_atom": 6.0, "centre_eV": -14.78, "lower_mark_eV": -15.2, "upper_mark_eV": -14.2}, "In 5s": {"electrons_per_atom": 1.6, "centre_eV": -4.69, "lower_mark_eV": -5.6, "upper_mark_eV": -4.5}, "In 5p": {"electrons_per_atom": 3.7, "centre_eV": -0.57, "lower_mark_eV": -3.0, "upper_mark_eV": -0.2}, "I 5p": {"electrons_per_atom": 5.7, "centre_eV": -5.27, "lower_mark_eV": -5.7, "upper_mark_eV": -4.9}, "Br 4p": {"electrons_per_atom": 5.8, "centre_eV": -5.97, "lower_mark_eV": -6.2, "upper_mark_eV": -5.6}}, "states_at_the_fermi_level_per_eV_per_atom": 0.36, "mean_states_per_eV_per_atom_in_ranges_from_the_fermi_level": {"−1.5 to 0 eV": 0.5, "−0.3 to 0 eV": 0.46, "0 to 0.3 eV": 0.39, "0 to 1.5 eV": 0.7}, "shares_at_the_fermi_level_percent": {"Ba 5d": 69, "In 5p": 21, "I 5p": 2, "Br 4p": 1, "the rest": 8}, "states_at_the_fermi_level_per_eV_per_atom_of_its_element": {"Ba 5d": 0.51, "In 5s": 0.003, "In 5p": 0.6, "I 5p": 0.024, "Br 4p": 0.016}}, "structure": {"cell": {"a": 8.472, "b": 4.765, "c": 8.864, "beta": 108.08}, "sites": [["Ba", "2m", 0.2521, 0, 0.7721], ["Ba", "2n", 0.2429, 0.5, 0.2331], ["In", "1a", 0, 0, 0], ["I", "1f", 0, 0.5, 0.5], ["I", "1g", 0.5, 0, 0.5], ["Br", "1e", 0.5, 0.5, 0]], "relaxed_in": "r²SCAN+rVV10", "starting_structure": "a calculated one from the Alexandria database"}, "ground_state": {"method": "r²SCAN+rVV10", "program": "our DFT code", "energy_above_hull_meV_per_atom": 44, "magnetic_order": "none"}, "notes_on_the_results": {"notes": ["Within 1.5 eV of the Fermi level the density of states, per eV and atom and averaged over about 0.1 eV, is highest (1.29) at −0.50 eV. It stays above half of that from −0.78 to −0.28 eV. Unaveraged, it is under 0.002, as in a gap or a very light band, from about −4.43 to −1.08 eV."]}, "run_times": {"this_property": ["Our DFT code, r²SCAN+rVV10 single point with density of states, 2 runs (8 atoms, 200 k-points, 896-point k-mesh for the density of states): 79 s to 1.9 min each on 16 vCPUs (Intel Xeon).", "Of these, the runs added for the analysis of the shells (methods run: r²SCAN+rVV10) used 30 vCPU-minutes.", "Of these, the runs added for the analysis of the Fermi level (methods run: r²SCAN+rVV10) used 21 vCPU-minutes.", "A calculation may also rest on runs that weren't added for it."]}}